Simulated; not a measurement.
{"formula": "C13H8N2OTe", "space_group": "C2", "property": "relaxed structure and formation energy", "method": {"name": "r²SCAN+rVV10", "program": "dft", "known_error": "On molecular and organic crystals with hydrogen in our tests, none with a Hubbard U, it put 14 formation energies 0.1 eV per atom below their measured enthalpies, and made volumes 5% too small, on average. Its competing phases and elements may have used any of our builds. Put on one zero, their energies agreed within 0.13 meV per atom in nine of ten, but about one magnetic run in fifty ended in another state."}, "notes": ["The values with spin–orbit coupling rest on a further run, with no atom moved. All the others leave it out.", "The hull is built from a list of measured and predicted phases of these elements, in the same method. Most of those were relaxed by a learned potential and then loosely by DFT, which in a few left the potential's cell as it was.", "The formation energy leaves out zero-point energy, which matters with so much hydrogen.", "The cohesive energy is relative to free atoms, and not to free molecules.", "An organic compound can lie far above the hull and still keep, since its bonds change only over high barriers.", "The groups are judged by their atoms' distances, and leave out bonds to metals.", "A label such as C1 counts that element's sites, in the structure's order.", "The formation energy is relative to graphite, H₂ molecules, O₂ molecules, N₂ molecules and trigonal Te.", "Our list of phases has no other structure of this formula, so none was compared."], "caution": "Some of these results are doubtful; see the notes after them.", "values": {"formation_energy_eV_per_atom": 0.04, "energy_above_hull_meV_per_atom": 287, "cohesive_energy_eV_per_atom": 5.31, "band_gap_eV": 1.46, "gap_is_direct": false, "least_direct_gap_eV": 1.54, "density_g_per_cm3": 2.02, "volume_Å3_per_atom": 11.04, "magnetic_order": "none", "formation_energy_with_spin_orbit_eV_per_atom": 0.041, "band_gap_with_spin_orbit_eV": 1.44, "least_direct_gap_with_spin_orbit_eV": 1.54, "covalent_groups_of_non_metals_per_formula_unit": {"C13H8N2OTe": 1}, "dimensions_of_bonding": 0, "is_polar": true, "nearest_neighbours_Å": {"C–H": 1.08, "C–O": 1.23, "C–N": 1.32, "C–C": 1.36, "N–Te": 2.0}, "neighbours": {"C1, C2, C5, C6, C7, C9, C10 and C12": "1 H at 1.08 Å and 2 C at 1.36 to 1.43 Å (C–C–C 120 to 122°)", "C3 and C4": "1 N at 1.32 Å and 2 C at 1.42 to 1.47 Å", "C8 and C11": "3 C at 1.37 to 1.49 Å", "C13": "1 O at 1.23 Å and 2 C at 1.49 Å", "H1, H2, H3, H4, H5, H6, H7 and H8": "1 C at 1.08 Å", "O": "1 C at 1.23 Å", "N1 and N2": "1 C at 1.32 Å and 1 Te at 2.00 to 2.02 Å (C–N–Te 111°)", "Te": "2 N at 2.00 and 2.02 Å (83° apart)"}, "lowest_mixture_of_other_formulas": [{"formula": "C", "share_of_atoms": 0.52}, {"formula": "NH3·H2O", "space_group": "Pbca", "share_of_atoms": 0.28, "formation_energy_eV_per_atom": -0.675}, {"formula": "NH3", "space_group": "P2_13", "share_of_atoms": 0.16, "formation_energy_eV_per_atom": -0.365, "structure_is_from": "the Materials Project"}, {"formula": "Te", "share_of_atoms": 0.04}], "energy_above_that_mixture_meV_per_atom": 287}, "structure": {"cell": {"a": 10.469, "b": 7.624, "c": 13.897, "beta": 95.77}, "sites": [["C", "4c", 0.0331, 0, 0.1706], ["C", "4c", 0.0349, 0.3736, 0.1763], ["C", "4c", 0.0645, 0.2862, 0.8828], ["C", "4c", 0.0671, 0.0938, 0.8845], ["C", "4c", 0.1198, 0.7643, 0.4061], ["C", "4c", 0.1189, 0.6074, 0.3551], ["C", "4c", 0.1279, 0.0897, 0.2235], ["C", "4c", 0.1285, 0.2774, 0.2288], ["C", "4c", 0.1502, 0.279, 0.5918], ["C", "4c", 0.1505, 0.1216, 0.6417], ["C", "4c", 0.2339, 0.5339, 0.3309], ["C", "4c", 0.2349, 0.8506, 0.4327], ["C", "4c", 0.2418, 0.3587, 0.2845], ["H", "4c", 0.0315, 0.8579, 0.1699], ["H", "4c", 0.036, 0.5157, 0.1762], ["H", "4c", 0.0293, 0.819, 0.4228], ["H", "4c", 0.028, 0.543, 0.3353], ["H", "4c", 0.0604, 0.3466, 0.5721], ["H", "4c", 0.0618, 0.064, 0.6605], ["H", "4c", 0.2064, 0.0206, 0.2637], ["H", "4c", 0.2353, 0.9743, 0.4713], ["O", "4c", 0.1565, 0.7772, 0.7068], ["N", "4c", 0.1554, 0.3699, 0.9371], ["N", "4c", 0.1619, 0.0195, 0.9392], ["Te", "4c", 0.2232, 0.7013, 0.9911]], "relaxed_in": "r²SCAN+rVV10", "before_relaxation": {"source": "a measured one from the Crystallography Open Database", "space_group": "C2", "cell": {"a": 10.614, "b": 7.75, "c": 14.29, "beta": 96.82}, "sites": [["C", "4c", 0.029, 0, 0.169], ["C", "4c", 0.033, 0.366, 0.174], ["C", "4c", 0.06, 0.281, 0.888], ["C", "4c", 0.069, 0.09, 0.885], ["C", "4c", 0.118, 0.748, 0.405], ["C", "4c", 0.123, 0.597, 0.3555], ["C", "4c", 0.128, 0.088, 0.223], ["C", "4c", 0.128, 0.274, 0.228], ["C", "4c", 0.153, 0.27, 0.594], ["C", "4c", 0.158, 0.117, 0.643], ["C", "4c", 0.2324, 0.527, 0.3283], ["C", "4c", 0.2326, 0.831, 0.433], ["C", "4c", 0.24, 0.352, 0.283], ["H", "4c", 0.0291, 0.8799, 0.1689], ["H", "4c", 0.0304, 0.486, 0.1793], ["H", "4c", 0.0417, 0.7939, 0.4186], ["H", "4c", 0.0473, 0.5372, 0.3396], ["H", "4c", 0.0773, 0.3297, 0.5793], ["H", "4c", 0.0814, 0.0705, 0.6573], ["H", "4c", 0.1939, 0.0253, 0.2557], ["H", "4c", 0.233, 0.93, 0.4698], ["O", "4c", 0.157, 0.775, 0.7066], ["N", "4c", 0.15, 0.36, 0.94], ["N", "4c", 0.163, 0.018, 0.937], ["Te", "4c", 0.2265, 0.6946, 0.992]]}}, "measured": ["Measured at 173 K: a = 10.614 Å, b = 7.750 Å, c = 14.290 Å and β = 96.82° (Cozzolino et al., Crystal Growth & Design, 2010; COD 4502118). The relaxed volume is 5.5% smaller. In the measured cell, the relaxed fractional coordinates put every atom but H within 0.11 Å of its measured place, and every H within 0.30 Å. A measured place of H is often rough, above all where it was found with X-rays, which hardly see H and put it too near the atom that it is bonded to."], "notes_on_the_results": {"notes": ["DFT reaches this structure both by itself and after a learned potential has taken the relaxation's first steps. No distortion of lower symmetry was looked for, except any that an order of spins or orbitals brings, so the crystal may be unstable against one.", "Its volume ends 5% smaller than in the measured structure from which it began. The calculation leaves out thermal and zero-point expansion.", "The strongest bonds, judged by their lengths, form separate C₁₃H₈ON₂Te groups, and the shortest contact between those is H–H at 2.23 Å. Between atoms other than H it is N–Te at 2.59 Å.", "No moments survive from a start with parallel spins.", "The band gap is indirect, from the zone-boundary point k = (0, 0, 0.5) to the zone-boundary point k = (1, 0, 0). The least direct gap lies at the zone-boundary point k = (1, 0, 0). Here k is in the reciprocal axes of the conventional cell.", "In our tests on crystals of molecules, so narrow a gap in r²SCAN+rVV10 was typically 25 to 40% narrower than HSE06's, which may itself be too narrow."]}, "run_times": {"relaxation_and_ground_state": ["The learned potential PET-MAD, first guess at the structure, which DFT may not use (50 atoms): 36 s on 4 vCPUs (AMD EPYC).", "r²SCAN+rVV10 single point, 3 runs (50 atoms): from 8 s (16 k-points) to 21 s (18 k-points, spin-polarised) on 16 vCPUs (AMD EPYC), summing to 46 s.", "r²SCAN+rVV10 relaxation, 5 runs (50 atoms): from 10 s (18 k-points, 2 steps) to 45 s (18 k-points, 13 steps) on 16 vCPUs (AMD EPYC), summing to 1.9 min.", "r²SCAN+rVV10 single point with band energies, 2 runs (50 atoms, 18 k-points): 17 s (bands at 23 k-points) and 23 s (bands at 51 k-points) on 16 vCPUs.", "r²SCAN+rVV10+SOC single point with band energies (50 atoms, 16 k-points, bands at 10 k-points): 28 s on 16 vCPUs (AMD EPYC).", "Together these used 63 vCPU-minutes."]}}